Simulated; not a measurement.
{"series": "Core levels after adsorption of the compounds M(OEt)4 on hydroxylated α-Al₂O₃(0001), with 15.3 bridging OH per nm²", "what_changes": "the central atom M", "about": "These values are gathered from the members' own records, and the series may have further members that aren't given here. A pair of members is compared in the methods that have both. The methods disagree on it if two put it in opposite orders, each by more than any stated margin, and it's otherwise too close to tell if one is within that margin. Signs are counted likewise. A percentage is null where the mean size is within the margin. Agreement between methods doesn't show that they're right.", "quantities": [{"quantity": "shift of the named atom's line from the free molecule's, in eV", "methods_and_checks": ["Plane-wave PAW DFT in VASP 6.6.1, as the difference of total energies with and without a core hole, corrected on a surface for the hole's periodic images. Each functional takes the same structure, which r²SCAN+rVV10 in our DFT code relaxed, mostly from a learned potential's proposal. Each element's binding energies are tied to one measured line, so the functionals' agreement on their size shows little, and it's their changes between members that test them. The runs have a frozen core, and on our test molecules r²SCAN's 2p shifts of Al, Si, P and S were on average 6 to 7% larger than all-electron PySCF's, by up to 0.6 eV, and some metals' were off by as large a share or more. A small shift whose initial- and final-state parts nearly cancel can be off by a larger one. A member with unlike atoms of an element gives the sort that its note names. Unless the quantity names an element, that atom can be of another element from one member to the next, as the one that binds comes first. Outside metals each face has its own zero, its vacuum level, so a change of binding energy between faces includes that of their potentials, and spectra wouldn't show it as it stands. Members can differ in their site and coverage, and their own records have the known errors."], "members": [{"member": "Si(OEt)4", "note": "2p3/2 of Si in Si(OEt)4 (which has no bond to the surface), bonded to 4 O; counted from free Si(OEt)4's Si bonded to 4 O; its sort is unchecked against measurements", "r²SCAN": -0.45, "HSE06": -0.46, "PBEsol": -0.49}, {"member": "Ti(OEt)4", "note": "2p3/2 of Ti in Ti(OEt)4, bonded to 4 O, and to O of the surface; counted from free Ti(OEt)4's Ti bonded to 4 O; its own record has a doubt; its sort is unchecked against measurements. Its energy was slow to settle, probably as electrons drifted into a level that the hole pulls down, so every functional's value may include some or all of that transfer. Its values, but for PBEsol's, are from a second start, which stops sooner, with less transfer of electrons, and where a transfer is real the first may be the better.", "HSE06": -0.26, "PBEsol": -0.38}, {"member": "Hf(OEt)4", "note": "4f7/2 of Hf in Hf(OEt)4, bonded to 4 O, and to O of the surface; counted from free Hf(OEt)4's Hf bonded to 4 O; its sort is unchecked against measurements", "r²SCAN": -0.49, "HSE06": -0.5, "PBEsol": -0.5}]}, {"quantity": "O 1s binding energy from the clean face's vacuum level, in eV", "methods_and_checks": ["Plane-wave PAW DFT in VASP 6.6.1, as the difference of total energies with and without a core hole, corrected on a surface for the hole's periodic images. Each functional takes the same structure, which r²SCAN+rVV10 in our DFT code relaxed, mostly from a learned potential's proposal. Each element's binding energies are tied to one measured line, so the functionals' agreement on their size shows little, and it's their changes between members that test them. The runs have a frozen core, and on our test molecules r²SCAN's 2p shifts of Al, Si, P and S were on average 6 to 7% larger than all-electron PySCF's, by up to 0.6 eV, and some metals' were off by as large a share or more. A small shift whose initial- and final-state parts nearly cancel can be off by a larger one. A member with unlike atoms of an element gives the sort that its note names. Unless the quantity names an element, that atom can be of another element from one member to the next, as the one that binds comes first. Outside metals each face has its own zero, its vacuum level, so a change of binding energy between faces includes that of their potentials, and spectra wouldn't show it as it stands. Members can differ in their site and coverage, and their own records have the known errors."], "members": [{"member": "Si(OEt)4", "note": "1s of O in Si(OEt)4 (which has no bond to the surface), bonded to C and Si; its sort is unchecked against measurements", "r²SCAN": 537.03, "HSE06": 537.0, "PBEsol": 537.09}, {"member": "Ti(OEt)4", "note": "1s of O in Ti(OEt)4, bonded to C and Ti; its sort is unchecked against measurements", "r²SCAN": 535.87, "HSE06": 535.86, "PBEsol": 535.99}, {"member": "Hf(OEt)4", "note": "1s of O in Hf(OEt)4, bonded to C and Hf; its sort is unchecked against measurements", "r²SCAN": 535.79, "HSE06": 535.75, "PBEsol": 535.93}], "agreement": {"margin": 0.1, "all methods": {"on_each_member's_sign": {"agree": 3, "disagree": 0}, "on_each_pair's_order": {"agree": 2, "disagree": 0, "too_close_to_tell": 1}}, "HSE06 against r²SCAN": {"on_each_member's_sign": {"agree": 3, "disagree": 0}, "on_each_pair's_order": {"agree": 2, "disagree": 0, "too_close_to_tell": 1}, "mean_difference": -0.0267, "mean_absolute_difference_as_percent_of_the_mean_size": 0.0, "mean_absolute_difference_in_changes_between_members_as_percent_of_their_mean_size": 2.4}, "PBEsol against r²SCAN": {"on_each_member's_sign": {"agree": 3, "disagree": 0}, "on_each_pair's_order": {"agree": 2, "disagree": 0, "too_close_to_tell": 1}, "mean_difference": 0.107, "mean_absolute_difference_as_percent_of_the_mean_size": 0.0, "mean_absolute_difference_in_changes_between_members_as_percent_of_their_mean_size": 6.5}}}, {"quantity": "C 1s binding energy from the clean face's vacuum level, in eV", "methods_and_checks": ["Plane-wave PAW DFT in VASP 6.6.1, as the difference of total energies with and without a core hole, corrected on a surface for the hole's periodic images. Each functional takes the same structure, which r²SCAN+rVV10 in our DFT code relaxed, mostly from a learned potential's proposal. Each element's binding energies are tied to one measured line, so the functionals' agreement on their size shows little, and it's their changes between members that test them. The runs have a frozen core, and on our test molecules r²SCAN's 2p shifts of Al, Si, P and S were on average 6 to 7% larger than all-electron PySCF's, by up to 0.6 eV, and some metals' were off by as large a share or more. A small shift whose initial- and final-state parts nearly cancel can be off by a larger one. A member with unlike atoms of an element gives the sort that its note names. Unless the quantity names an element, that atom can be of another element from one member to the next, as the one that binds comes first. Outside metals each face has its own zero, its vacuum level, so a change of binding energy between faces includes that of their potentials, and spectra wouldn't show it as it stands. Members can differ in their site and coverage, and their own records have the known errors."], "members": [{"member": "Si(OEt)4", "note": "1s of C in Si(OEt)4 (which has no bond to the surface), bonded to 2 H, O and C; its sort is unchecked against measurements", "r²SCAN": 291.15, "HSE06": 291.2, "PBEsol": 291.1}, {"member": "Ti(OEt)4", "note": "1s of C in Ti(OEt)4, bonded to 2 H, O and C; the mean of 3 at 291.08 and 1 at 291.61 in r²SCAN; its sort is unchecked against measurements", "r²SCAN": 291.21, "HSE06": 291.25, "PBEsol": 291.18}, {"member": "Hf(OEt)4", "note": "1s of C in Hf(OEt)4, bonded to 2 H, O and C; its sort is unchecked against measurements", "r²SCAN": 290.94, "HSE06": 290.96, "PBEsol": 290.92}], "agreement": {"margin": 0.1, "all methods": {"on_each_member's_sign": {"agree": 3, "disagree": 0}, "on_each_pair's_order": {"agree": 2, "disagree": 0, "too_close_to_tell": 1}}, "HSE06 against r²SCAN": {"on_each_member's_sign": {"agree": 3, "disagree": 0}, "on_each_pair's_order": {"agree": 2, "disagree": 0, "too_close_to_tell": 1}, "mean_difference": 0.0367, "mean_absolute_difference_as_percent_of_the_mean_size": 0.0, "mean_absolute_difference_in_changes_between_members_as_percent_of_their_mean_size": 11.1}, "PBEsol against r²SCAN": {"on_each_member's_sign": {"agree": 3, "disagree": 0}, "on_each_pair's_order": {"agree": 2, "disagree": 0, "too_close_to_tell": 1}, "mean_difference": -0.0333, "mean_absolute_difference_as_percent_of_the_mean_size": 0.0, "mean_absolute_difference_in_changes_between_members_as_percent_of_their_mean_size": 11.1}}}, {"quantity": "shift from the substrate's own line, of a surface atom that the species has changed, in eV", "methods_and_checks": ["Plane-wave PAW DFT in VASP 6.6.1, as the difference of total energies with and without a core hole, corrected on a surface for the hole's periodic images. Each functional takes the same structure, which r²SCAN+rVV10 in our DFT code relaxed, mostly from a learned potential's proposal. Each element's binding energies are tied to one measured line, so the functionals' agreement on their size shows little, and it's their changes between members that test them. The runs have a frozen core, and on our test molecules r²SCAN's 2p shifts of Al, Si, P and S were on average 6 to 7% larger than all-electron PySCF's, by up to 0.6 eV, and some metals' were off by as large a share or more. A small shift whose initial- and final-state parts nearly cancel can be off by a larger one. A member with unlike atoms of an element gives the sort that its note names. Unless the quantity names an element, that atom can be of another element from one member to the next, as the one that binds comes first. Outside metals each face has its own zero, its vacuum level, so a change of binding energy between faces includes that of their potentials, and spectra wouldn't show it as it stands. Members can differ in their site and coverage, and their own records have the known errors."], "members": [{"member": "Ti(OEt)4", "note": "1s of surface O bonded to H and 2 Al, and to Ti of the species; its sort is unchecked against measurements", "r²SCAN": 1.63, "HSE06": 1.69, "PBEsol": 1.48}, {"member": "Hf(OEt)4", "note": "1s of surface O bonded to H and 2 Al, and to Hf of the species; its sort is unchecked against measurements", "r²SCAN": 1.84, "HSE06": 1.87, "PBEsol": 1.69}], "agreement": {"margin": 0.1, "all methods": {"on_each_member's_sign": {"agree": 2, "disagree": 0}, "on_each_pair's_order": {"agree": 1, "disagree": 0}}, "HSE06 against r²SCAN": {"on_each_member's_sign": {"agree": 2, "disagree": 0}, "on_each_pair's_order": {"agree": 1, "disagree": 0}, "mean_difference": 0.045, "mean_absolute_difference_as_percent_of_the_mean_size": 2.6, "mean_absolute_difference_in_changes_between_members_as_percent_of_their_mean_size": 14.3}, "PBEsol against r²SCAN": {"on_each_member's_sign": {"agree": 2, "disagree": 0}, "on_each_pair's_order": {"agree": 1, "disagree": 0}, "mean_difference": -0.15, "mean_absolute_difference_as_percent_of_the_mean_size": 8.6, "mean_absolute_difference_in_changes_between_members_as_percent_of_their_mean_size": 0.0}}}]}